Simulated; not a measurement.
{"formula": "Cs3PrY2Se6", "space_group": "C2/m", "property": "effective masses", "method": {"name": "r²SCAN+rVV10 without spin–orbit coupling or phonons, as the bare bands' conductivity masses, averaged over each edge's carriers at 300 K", "program": "Our DFT code and BoltzTraP2 26.3.1", "known_error": "We have no test with 4f electrons in the core, and in our tests against HSE06 with spin–orbit coupling, r²SCAN's mean masses were 8% off for the electrons of 12 semiconductors and 13% off for the holes of nine, which were mostly too light."}, "notes": ["A carrier's mass is the harmonic mean over directions.", "The distance to the next band is the least at one k-point, among the states within 0.1 eV of the edge.", "Real 4f levels, which are left out, can lie within the gap, and then take the place of a band edge.", "Coordinates of k are in the reciprocal axes of the conventional cell.", "The remaining notes are on the crystal's structure and ground state.", "Pr is calculated as trivalent, with its 4f electrons held in the core, so their moment and levels are left out. Its PAW file is pslibrary's, regenerated with an added f projector that was set by agreement with VASP.", "The gap in r²SCAN+rVV10 is usually too narrow, but the 4f levels that are left out, above all Pr's and Tb's, can really lie inside a wide gap, and make the real one narrower still."], "values": {"electron_mass_mₑ": 0.49, "electron_masses_by_direction_mₑ": {"along a": 0.45, "along b": 0.45, "normal to the ab plane": 0.59}, "electron_density_of_states_mass_mₑ": 1.2, "effective_density_of_conduction_states_at_300_K_per_cm3": 3.4e+19, "conduction_bottom_at": "zone-boundary point k = (0, 1, 0)", "distance_to_the_next_conduction_band_eV": 0.47, "hole_mass_mₑ": 0.83, "hole_masses_by_direction_mₑ": {"along a": 0.59, "along b": 0.59, "normal to the ab plane": 3.9}, "hole_density_of_states_mass_mₑ": 1.5, "effective_density_of_valence_states_at_300_K_per_cm3": 4.7e+19, "valence_top_at": "Γ", "distance_to_the_next_valence_band_eV": 0.0}, "structure": {"cell": {"a": 7.4, "b": 12.816, "c": 8.684, "beta": 106.51}, "sites": [["Cs", "2a", 0, 0, 0], ["Cs", "4g", 0, 0.3359, 0], ["Pr", "2d", 0, 0.5, 0.5], ["Y", "4h", 0, 0.1669, 0.5], ["Se", "4i", 0.2197, 0, 0.6884], ["Se", "8j", 0.2348, 0.3284, 0.6895]], "relaxed_in": "r²SCAN+rVV10", "starting_structure": "a calculated one from the Alexandria database"}, "ground_state": {"method": "r²SCAN+rVV10", "program": "our DFT code", "energy_above_hull_meV_per_atom": 4, "magnetic_order_without_4f_moments": "none"}, "notes_on_the_results": {"notes": ["Two bands meet at the valence top, to within 5 meV."]}, "run_times": {"this_property": ["Our DFT code, r²SCAN+rVV10 single point with band energies, 6 runs (12 atoms, 3×3×3 k-mesh): from 8 s (bands at 55 k-points) to 43 s (bands at 320 k-points) on 16 vCPUs (Intel Xeon), summing to 2.6 min.", "BoltzTraP2, band interpolation and Boltzmann transport (12 atoms, 6 bands, 624 irreducible k-points): 43 s on 4 vCPUs (AMD EPYC).", "Together these used 45 vCPU-minutes."]}}